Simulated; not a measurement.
{"fragment": "Ru(CH3C(CH2)C(CH2)CH2)", "formula": "RuC6H9", "face": "CsCl-type RuSi(110)", "about": "Part of a network of reactions for the thermal atomic layer deposition of RuSi on itself. The slab was cut from the crystal at rev-vdW-DF2's lattice (a = 2.931 Å), and is 6.3 Å thick, with its lowest 50% of atoms held and Ru and Si outermost. In rev-vdW-DF2 it had the lowest surface energy of 8 endings of 5 low-index faces that aren't polar, each in its smallest cell, at chemical potentials midway between those of the film's equilibria with its two neighbouring solids. In rev-vdW-DF2's tests of this slab with Cl, CO and an adatom, a finer k-mesh than the energies' moved an energy of adsorption by up to 0.03 eV (1.5%), a wider cell (where the site was the same) by 0.02 eV (1.1%), and more held layers by 0.04 eV (2.2%), where the percentages are of those energies' mean size. The film is taken to be this form of the crystal, though it may grow in another, or be amorphous.", "method": "Plane-wave PAW DFT. rev-vdW-DF2 made the structures and vibrations, from starts that learned potentials proposed, and r²SCAN+rVV10, optB88-vdW and RPBE are single points on those structures. optB88-vdW is close kin to rev-vdW-DF2, so their agreement shows little, and RPBE has no dispersion, so it binds large fragments too weakly. A star marks what is adsorbed. Each fragment is alone in its cell on a clean face, where a film that grows is crowded and rough. Energies are electronic, with no zero-point energy unless they say so. The slab is Ru32Si32, with its lowest 32 atoms held, in a cell of 0.97 nm² by 25 Å, with a dipole correction. Its k-mesh is 2×2 shifted for structures and 3×3 for energies, which are extrapolated from a Gaussian smearing of 0.2 eV. Each energy had a search for lower electronic states. rev-vdW-DF2's also tested for a magnet, and the other methods have spin only where it found one. Free molecules and solids were relaxed in rev-vdW-DF2 too, in cells and meshes of their own, and each method has one cutoff for them and the slab. Atoms count as bonded within 1.22 times the sum of their covalent radii plus 0.1 Å, and hollows of different stacking aren't told apart. Wavenumbers are with the slab held still, so by the reduced mass the stretch of a bond to one of its atoms is too low, by up to about half where that atom is much the lighter.", "search": "The learned potential PET-MAD relaxed 112 starts, which were made by docking it at random sites. It then tried 96 changes to the lowest. Another learned potential relaxed 144 more starts. DFT relaxed 3 of the proposed structures.", "known_errors": ["Against 9 binding energies of H, O and small molecules on Ru, Rh and Ir, derived from measurements, the mean absolute error was 0.33 eV (29% of the mean size) in rev-vdW-DF2, 0.49 (43%) in r²SCAN+rVV10, 0.33 (29%) in optB88-vdW and 0.29 (25%) in RPBE. In rev-vdW-DF2, all of them were too strong. RPBE's error is mostly that of NH₃ and two alkanes, which it binds too weakly or not at all. In rev-vdW-DF2, 7 differences between them of over 0.2 eV (0.61 on average) were 25% off, and 100% had the right sign. So rev-vdW-DF2 missed our pass mark (0.2 eV and 25%, with differences under 50% off and 85% right in sign). Trends between faces are barely tested. No measured case had a halogen, a precursor or a large ligand, or was on Mo or a compound.", "In all 26 whole reactions that were checked against tabulated enthalpies (of metal halides, carbonyls and RuO₄), all four methods put the way from the gaseous precursor to the film too far uphill, by a mean 1.6 to 1.9 eV a molecule (47% to 57% of the mean size). Their spread doesn't show this error, and how it's shared among the steps is unknown.", "A random 75 early fragments were searched again, about three times as hard and from another seed. In rev-vdW-DF2 that found a state over 0.1 eV lower (3% of a mean formation energy) in 6 of them, by at most 0.8 eV. The larger ones among them had had about 50 to 65 starts on PET-MAD, where later ones have 112."], "formation_energy_eV": {"reaction": "Ru(solid) + 6 CH4(g) → Ru(CH3C(CH2)C(CH2)CH2)* + 7.5 H2(g)", "rev-vdW-DF2": 5.64, "r²SCAN+rVV10": 6.19, "optB88-vdW": 5.61, "RPBE": 7.58, "range": "1.97 eV, 31% of their mean size (0.58 eV without RPBE)", "signs": "agree"}, "in_rev-vdW-DF2": {"bonded": "Ru to 2 Ru and 2 Si; C to 1 Ru", "bonds_to_the_slab_Å": {"Ru1–Si(s)": [2.35, 2.41], "Ru1–Ru(s)": [2.48, 3.03], "C2–Ru(s)": [2.3]}, "own_bonds_Å": {"Ru1–C5": 2.23, "C2–C5": 1.46, "Ru1–C6": 2.19, "C5–C6": 1.43, "Ru1–C9": 2.19, "C5–C9": 1.45, "Ru1–C10": 2.17, "C9–C10": 1.44, "C9–C13": 1.5}, "bader_charge_e": -0.34, "bader_charges_e": {"Ru1": 0.01, "C2": -0.14, "C5": -0.06, "C6": -0.14, "C9": -0.07, "C10": -0.14, "C13": 0.03}, "work_function_eV": {"clean": 5.14, "with_it": 4.33}, "d_band_centre_of_the_bonded_atoms_when_clean_eV": -1.33, "largest_move_of_a_slab_atom_Å": 0.21, "wavenumbers_cm-1": "73 84 103 139 158 180 198 246 326 345 347 373 422 449 480 505 620 694 719 743 759 882 901 936 967 971 997 1017 1041 1181 1270 1323 1351 1370 1403 1420 1432 1446 1462 2858 2946 2998 3000 3009 3022 3058 3089 3098", "poses_and_their_eV_above_it_on_the_structures_mesh": [["Ru to 2 Ru and 2 Si; C to 1 Ru", 0.0], ["Ru to 2 Ru and 2 Si", 0.2], ["Ru to 2 Ru and 2 Si; C to 1 Ru", 0.28]], "structure_Å": "Ru1 0.00 0.00 1.66; C2 -2.53 1.89 2.23; H3 -3.56 1.59 2.44; H4 -2.39 2.95 2.45; C5 -1.55 1.03 2.89; C6 -1.74 -0.39 2.94; H7 -1.37 -0.98 3.78; H8 -2.66 -0.79 2.49; C9 -0.22 1.47 3.27; C10 0.70 0.44 3.67; H11 0.41 -0.38 4.31; H12 1.75 0.75 3.77; C13 0.18 2.91 3.24; H14 -0.27 3.46 2.39; H15 -0.16 3.42 4.16; H16 1.27 3.02 3.17; Si(s) -1.37 -1.12 0.02; Si(s) 0.50 1.58 -0.01; Ru(s) -2.09 1.45 0.02; Ru(s) 1.35 -1.02 -0.15"}, "run_times": ["a search for a fragment's poses with the learned potential PET-MAD (80 atoms): 1,184 s on 16 vCPUs (Intel Xeon).", "relaxations with a learned potential, and not DFT (80 atoms): 24 s on one shared H100.", "rev-vdW-DF2 relaxation of a slab, 4 runs (64 to 80 atoms): 22 to 207 s each on 16 vCPUs (AMD EPYC).", "rev-vdW-DF2 single point on a slab, with a search for lower electronic states, 3 runs (64 to 80 atoms): 13 to 359 s each on 16 vCPUs (AMD EPYC, Intel Xeon).", "r²SCAN+rVV10 single point on a slab, with a search for lower electronic states, 2 runs (64 to 80 atoms): 79 to 146 s each on 16 vCPUs (AMD EPYC, Intel Xeon).", "optB88-vdW single point on a slab, with a search for lower electronic states, 2 runs (64 to 80 atoms): 22 to 92 s each on 16 vCPUs (AMD EPYC, Intel Xeon).", "RPBE single point on a slab, with a search for lower electronic states, 2 runs (64 to 80 atoms): 19 to 46 s each on 16 vCPUs (AMD EPYC, Intel Xeon).", "rev-vdW-DF2 force constants of an adsorbate by finite differences in the DFT code, 3 runs (80 atoms): 300 to 698 s each on 16 vCPUs (AMD EPYC, Intel Xeon)."]}